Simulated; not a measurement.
{"formula": "Hf5FeCo4", "space_group": "P4/mmm", "property": "orbital make-up of the electronic states", "method": {"name": "r²SCAN, with Löwdin's projections of the states", "program": "our DFT code", "known_error": "In our tests on 61 crystals, our DFT code and VASP agreed within 0.05 eV on a centre and 1 point on a share nine times in ten, but another choice of orbitals often changes a share by 10 to 60% of itself, and typically moves a centre by 0.1 eV, or by 0.3 for an early metal's d and 0.7 for a metal's p."}, "notes": ["Our DFT code projects the states on free atoms' orbitals, made orthogonal by Löwdin's method, and our own script averages over energy, so counts and shares are approximate.", "A shell's centre is the mean energy of the middle 80% of its filled states, over all its element's atoms, and its marks are the means around their 10% and 90% points. Its count includes its share of the bonds, so a formally empty shell has one too.", "Energies are from the Fermi level, and states are counted down to −12 eV, or −17 for Hf 5d. A shell may have gaps between its marks, so its centre is a mean and needn't be a level. Weight in a distant band can pull a mark far out, and the centre too.", "Densities of states are of both spins, and are converged to about 5%, except beside narrow peaks and in dips. Those at the Fermi level are averaged over about 0.1 eV, so beside a steep edge they take in its tail.", "The rest of the states lies in shells that aren't named, such as most elements' outer s, or in no orbital, as between the atoms. Most metals' empty p shells aren't projected on, so their neighbours' counts and shares take in part of that weight.", "These states are calculated without spin–orbit coupling, which would split Hf 5d.", "The remaining notes are on the crystal's structure and ground state.", "r²SCAN puts the magnetic metals Cr, Fe and Co too low in energy beside many of their compounds, so one that has been made can seem unstable, most of all where that element is among its competing phases.", "r²SCAN can give a metal moments that are too large, or that the real one lacks, and can choose the wrong order."], "values": {"filled_shells": {"Hf 5d": {"electrons_per_atom": 3.2, "centre_eV": -2.54, "lower_mark_eV": -4.4, "upper_mark_eV": -0.8}, "Fe 3d": {"electrons_per_atom": 6.9, "centre_eV": -1.56, "lower_mark_eV": -3.0, "upper_mark_eV": -0.6}, "Co 3d": {"electrons_per_atom": 7.8, "centre_eV": -2.45, "lower_mark_eV": -3.8, "upper_mark_eV": -1.3}}, "states_at_the_fermi_level_per_eV_per_atom": 0.41, "mean_states_per_eV_per_atom_in_ranges_from_the_fermi_level": {"−1.5 to 0 eV": 0.92, "−0.3 to 0 eV": 0.44, "0 to 0.3 eV": 0.41, "0 to 1.5 eV": 0.76}, "shares_at_the_fermi_level_percent": {"Hf 5d": 50, "Co 3d": 16, "Fe 3d": 10, "the rest": 24}, "states_at_the_fermi_level_per_eV_per_atom_of_its_element": {"Hf 5d": 0.42, "Fe 3d": 0.43, "Co 3d": 0.16}}, "structure": {"cell": {"a": 3.164, "c": 15.829}, "sites": [["Hf", "1a", 0, 0, 0], ["Hf", "2g", 0, 0, 0.2007], ["Hf", "2g", 0, 0, 0.402], ["Fe", "1d", 0.5, 0.5, 0.5], ["Co", "2h", 0.5, 0.5, 0.0997], ["Co", "2h", 0.5, 0.5, 0.2991]], "relaxed_in": "r²SCAN", "starting_structure": "a calculated one from the Alexandria database"}, "ground_state": {"method": "r²SCAN", "program": "our DFT code", "energy_above_hull_meV_per_atom": 11, "magnetic_order": "ferromagnetic"}, "notes_on_the_results": {"notes": ["Within 1.5 eV of the Fermi level the density of states, per eV and atom and averaged over about 0.1 eV, is highest (2.13) at the lower end of that range. Within 1.5 eV of the Fermi level it is lowest (0.41) at +0.15 eV."]}, "run_times": {"this_property": ["Our DFT code, r²SCAN single point with density of states (10 atoms, 363 k-points, 2,205-point k-mesh for the density of states, spin-polarised): 53 s on 16 vCPUs (AMD EPYC)."]}}